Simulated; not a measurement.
{"formula": "Sr2Bi4Sb", "space_group": "Fmmm", "property": "orbital make-up of the electronic states", "method": {"name": "r²SCAN+rVV10, with Löwdin's projections of the states", "program": "our DFT code", "known_error": "In our tests on 61 crystals, our DFT code and VASP agreed within 0.05 eV on a centre and 1 point on a share nine times in ten, but another choice of orbitals often changes a share by 10 to 60% of itself, and typically moves a centre by 0.1 eV, or by 0.3 for an early metal's d and 0.7 for a metal's p."}, "notes": ["Our DFT code projects the states on free atoms' orbitals, made orthogonal by Löwdin's method, and our own script averages over energy, so counts and shares are approximate.", "A shell's centre is the mean energy of the middle 80% of its filled states, over all its element's atoms, and its marks are the means around their 10% and 90% points. Its count includes its share of the bonds, so a formally empty shell has one too.", "Energies are from the Fermi level, and states are counted down to −17 eV. A shell may have gaps between its marks, so its centre is a mean and needn't be a level. Weight in a distant band can pull a mark far out, and the centre too.", "Densities of states are of both spins, and are converged to about 5%, except beside narrow peaks and in dips. Those at the Fermi level are averaged over about 0.1 eV, so beside a steep edge they take in its tail.", "The rest of the states lies in shells that aren't named, such as most elements' outer s, or in no orbital, as between the atoms. Most metals' empty p shells aren't projected on, so their neighbours' counts and shares take in part of that weight.", "The empty d shell of Sr is projected on for the shares, and not for the counts.", "The d shell of Sr is wide enough to take in part of the neighbours' states, so its weight at the Fermi level can be too high.", "These states are calculated without spin–orbit coupling, which would split Bi 6p and Sb 5p."], "values": {"filled_shells": {"Bi 6s": {"electrons_per_atom": 1.9, "centre_eV": -10.75, "lower_mark_eV": -12.1, "upper_mark_eV": -7.1}, "Bi 6p": {"electrons_per_atom": 3.6, "centre_eV": -2.33, "lower_mark_eV": -5.2, "upper_mark_eV": -0.5}, "Sb 5s": {"electrons_per_atom": 1.9, "centre_eV": -9.04, "lower_mark_eV": -10.6, "upper_mark_eV": -5.0}, "Sb 5p": {"electrons_per_atom": 3.6, "centre_eV": -2.65, "lower_mark_eV": -5.0, "upper_mark_eV": -0.5}}, "states_at_the_fermi_level_per_eV_per_atom": 0.52, "mean_states_per_eV_per_atom_in_ranges_from_the_fermi_level": {"−1.5 to 0 eV": 0.58, "−0.3 to 0 eV": 0.52, "0 to 0.3 eV": 0.49, "0 to 1.5 eV": 0.44}, "shares_at_the_fermi_level_percent": {"Bi 6p": 59, "Sb 5p": 18, "Sr 4d": 14, "Bi 6s": 4, "Sb 5s": 2, "the rest": 3}, "states_at_the_fermi_level_per_eV_per_atom_of_its_element": {"Sr 4d": 0.26, "Bi 6s": 0.037, "Bi 6p": 0.54, "Sb 5s": 0.057, "Sb 5p": 0.66}}, "structure": {"cell": {"a": 9.545, "b": 9.647, "c": 10.314}, "sites": [["Sr", "8e", 0.25, 0.25, 0], ["Bi", "8c", 0, 0.25, 0.25], ["Bi", "8d", 0.25, 0, 0.25], ["Sb", "4a", 0, 0, 0]], "relaxed_in": "r²SCAN+rVV10", "starting_structure": "a calculated one from the Alexandria database"}, "ground_state": {"method": "r²SCAN+rVV10", "program": "our DFT code", "energy_above_hull_meV_per_atom": 109, "magnetic_order": "none"}, "notes_on_the_results": {"notes": ["Within 1.5 eV of the Fermi level the density of states, per eV and atom and averaged over about 0.1 eV, is highest (0.71) at −1.05 eV. Within 1.5 eV of the Fermi level it is lowest (0.37) at +0.70 eV."]}, "run_times": {"this_property": ["Our DFT code, r²SCAN+rVV10 single point with density of states, 2 runs (7 atoms, 7×7×7 k-mesh, 13×13×13 k-mesh for the density of states): 31 to 36 s each on 16 vCPUs (AMD EPYC).", "Of these, the runs added for the analysis of the shells (methods run: r²SCAN+rVV10) used 8.3 vCPU-minutes.", "Of these, the runs added for the analysis of the Fermi level (methods run: r²SCAN+rVV10) used 9.6 vCPU-minutes.", "A calculation may also rest on runs that weren't added for it."]}}